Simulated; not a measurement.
{"formula": "HfCu3Zn", "space_group": "P2_1/m", "property": "plasma frequency and Fermi velocity", "method": {"name": "r²SCAN", "program": "The DFT code and BoltzTraP2 26.3.1", "known_error": "In our tests on 28 metals, its plasma frequencies missed the measured ones by 13% in the median and were mostly too high, most of all in the magnets Fe and FeSn, at 1.7 and 2.6 times the measured."}, "notes": ["BoltzTraP2 interpolated the bands from 1048 irreducible k-points. The sums over the Fermi surface are at 300 K, without spin–orbit coupling. The plasma frequency is Drude's, unscreened. All electrons are taken to have one mean free path λ, which isn't calculated. Correlations that make electrons heavier are left out."], "structure": {"cell": {"a": 5.388, "b": 4.113, "c": 6.682, "beta": 109.54}, "sites": [["Hf", "2e", 0.1846, 0.25, 0.1935], ["Cu", "2e", 0.1537, 0.25, 0.7856], ["Cu", "2e", 0.4881, 0.25, 0.6174], ["Cu", "2e", 0.6372, 0.25, 0.0203], ["Zn", "2e", 0.8096, 0.25, 0.4313]], "relaxed_in": "r²SCAN", "starting_structure": "a calculated one from the Alexandria database"}, "values": {"plasma_frequency_eV": 4.15, "rms_fermi_velocity_1e5_m_per_s": 4.74, "resistivity_times_mean_free_path_1e-16_ohm_m2": 14.6, "lowest_plasma_frequency_eV": 2.92, "highest_plasma_frequency_eV": 5.0, "resistivity_times_mean_free_path_along_best_axis_1e-16_ohm_m2": 10.4, "resistivity_times_mean_free_path_along_worst_axis_1e-16_ohm_m2": 26.7}, "ground_state": {"method": "r²SCAN", "program": "dft", "energy_above_hull_meV_per_atom": 44, "magnetic_order": "none"}, "notes_on_the_results": {"notes": ["The plasma frequency is 5.00 eV along b, 4.26 at 2° from [10−1] and 2.92 at 11° from [101], with a root mean square of 4.15. On their own k-mesh, these sums have 0.41 states per eV and atom at the Fermi level.", "The resistivity times λ is 10.4 × 10⁻¹⁶ Ω m² along b, 14.0 at 8° from [10−1] and 26.7 at 5° from [101], with a harmonic mean of 14.6."]}, "run_times": {"this_property": ["r²SCAN single point with band energies, 6 runs (10 atoms, 300 k-points): from 9 s (bands at 154 k-points) to 27 s (bands at 320 k-points) on 16 vCPUs (AMD EPYC), summing to 96 s.", "BoltzTraP2, band interpolation and Boltzmann transport, 3 runs (10 atoms, 6 bands): from 4 s (154 irreducible k-points) to 6 s (1,048 irreducible k-points) on 4 vCPUs (AMD EPYC), summing to 14 s.", "Together these used 27 vCPU-minutes."]}}